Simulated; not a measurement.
{"formula": "BaY(PO4)2", "space_group": "C2/m", "property": "magnetic ground state among collinear orders", "method": {"name": "r²SCAN", "program": "dft", "known_error": "On insulators without a U in our tests, it told rightly whether a magnet has a net moment or is an antiferromagnet in 124 of 135, missed measured ordered moments by 0.4 μB on average, and gave an order to 9 of 22 that really have none. Its competing phases and elements may have used any of our builds. Put on one zero, their energies agreed within 0.13 meV per atom in nine of ten, but about one magnetic run in fifty ended in another state."}, "notes": ["The moments are spins alone, and a site's is that within a sphere whose radius is about 0.4 of its atom's shortest bond.", "A label such as O2 counts that element's sites, in the structure's order.", "Where the moments lie on non-metals, the gap in r²SCAN can be far narrower than a hybrid functional's."], "caution": "Some of these results are doubtful; see the notes after them.", "values": {"magnetic_order": "ferromagnetic", "kind_of_order_is_decided_in_this_method": false, "net_moment_μB_per_formula_unit": 1.0, "magnetisation_T": 0.061, "site_moments_μB": {"O2": 0.33, "O1": 0.06}, "list_of_orders_from_another_structure_or_filling": [{"order": "parallel spins (0.2 μB on O)", "energy_meV_per_magnetic_atom": 0}, {"order": "spins opposed in none of the O–O pairs at 3.17 Å, none at 6.26 Å and all at 7.64 Å (0.2 μB on O)", "energy_meV_per_magnetic_atom": 3.8}, {"order": "spins opposed in 1/3 of the O–O pairs at 3.17 Å, 2/3 at 6.26 Å and none at 7.64 Å (0.2 μB on O)", "energy_meV_per_magnetic_atom": 13.7}, {"order": "spins opposed in 1/3 of the O–O pairs at 3.17 Å, all at 6.26 Å and all at 7.64 Å (0.2 μB on O)", "energy_meV_per_magnetic_atom": 14.5}]}, "structure": {"cell": {"a": 9.382, "b": 5.444, "c": 7.504, "beta": 95.67}, "sites": [["Ba", "2a", 0, 0, 0], ["Y", "2c", 0, 0, 0.5], ["P", "4i", 0.3462, 0, 0.7564], ["O", "4i", 0.183, 0, 0.7182], ["O", "4i", 0.3731, 0, 0.9666], ["O", "8j", 0.0887, 0.2679, 0.3155]], "relaxed_in": "r²SCAN", "starting_structure": "a calculated one from the Alexandria database"}, "ground_state": {"method": "r²SCAN", "program": "dft", "energy_above_hull_meV_per_atom": 127}, "notes_on_the_results": {"notes": ["By their coarse meshes of k-points, the list's energies can be several meV off.", "The runs in the list of orders had another structure, spin state or filling of the orbitals than the ground state, so their energies don't measure the coupling of its spins.", "The crystal's relaxation began in space group P-3m1 with 12 atoms in the primitive cell, and didn't keep that symmetry.", "The magnetic order is undecided, since the lowest states are too close to rank with confidence. One of them has opposed spins and no net moment, and the values are for another.", "This is the lowest state found from ten collinear starts. The list's distances and energies, per magnetic atom, are from rougher runs with fewer k-points, on the structure to which parallel spins first relaxed. With the two compared states relaxed and with the full k-points, the best other state (spins opposed in 2/3 of the pairs at 3.17 Å, none at 6.26 Å and all at 7.64 Å) lies within 0.1 meV per magnetic atom of it. The gap depends on the order: in r²SCAN and on the same k-points, another state, with opposed spins and no net moment, has a gap that is 0.16 eV wider. The list leaves out further states, from +16.3 up. The atoms that count as magnetic here are 1/4 of the O.", "Parallel spins gain 91 meV per magnetic atom by a distortion that changes the crystal's symmetry, to which an opposed order led, and the comparison allows for that."]}}